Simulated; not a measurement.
{"formula": "ZrRhIr", "space_group": "P6_3/mmc", "property": "relaxed structure and formation energy", "method": {"name": "r²SCAN", "program": "dft", "known_error": "On alloys and other crystals with few anions or none in our tests, it missed measured formation enthalpies by 0.05 eV per atom and volumes by 1.5% on average. Its competing phases and elements may have used any of our builds. Put on one zero, their energies agreed within 0.13 meV per atom in nine of ten, but about one magnetic run in fifty ended in another state."}, "notes": ["A learned potential took the relaxation's first steps, and DFT finished it. No distortion of lower symmetry was looked for, except any that an order of spins or orbitals brings, so the crystal may be unstable against one.", "The values with spin–orbit coupling rest on a further run, with no atom moved. All the others leave it out.", "The hull is built from a list of measured and predicted phases of these elements, in the same method. Most of those were relaxed by a learned potential and then loosely by DFT, which in a few left the potential's cell as it was.", "In our tests the cohesive energies of 22 transition metals missed by 0.4 eV per atom on average, and a compound carries its elements' errors in proportion.", "The states at the Fermi level are averaged over about 0.1 eV.", "The formation energy is relative to ω-Zr (lower in r²SCAN than its usual form), fcc Rh and fcc Ir.", "Our list of phases has no other structure of this formula, so none was compared."], "values": {"formation_energy_eV_per_atom": -0.791, "energy_above_hull_meV_per_atom": 57, "cohesive_energy_eV_per_atom": 6.88, "band_gap_eV": 0.0, "states_at_fermi_level_per_eV_per_atom": 0.63, "unenhanced_sommerfeld_coefficient_mJ_per_K2_per_mol_of_atoms": 1.49, "density_g_per_cm3": 13.29, "volume_Å3_per_atom": 16.09, "magnetic_order": "none", "formation_energy_with_spin_orbit_eV_per_atom": -0.785, "band_gap_with_spin_orbit_eV": 0.0, "states_at_fermi_level_with_spin_orbit_per_eV_per_atom": 0.55, "dimensions_of_bonding": 3, "is_polar": false, "nearest_neighbours_Å": {"Zr–Rh": 2.59, "Ir–Ir": 2.76}, "neighbours": {"Zr": "5 Rh (3 at 2.59 and 2 at 2.76 Å) and 6 Ir at 2.94 Å", "Rh": "5 Zr (3 at 2.59 and 2 at 2.76 Å) and 6 Ir at 2.94 Å", "Ir": "2 Ir at 2.76 Å, 6 Zr at 2.94 Å and 6 Rh at 2.94 Å"}, "shortest_distances_of_other_pairs_Å": {"Zr–Zr": 3.79, "Rh–Rh": 3.79}, "lowest_mixture_of_other_formulas": [{"formula": "Zr3Rh5", "space_group": "Cmcm", "share_of_atoms": 0.533, "formation_energy_eV_per_atom": -0.865, "structure_is_from": "the Materials Project"}, {"formula": "ZrIr3", "space_group": "Pm-3m", "share_of_atoms": 0.267, "formation_energy_eV_per_atom": -0.802, "structure_is_from": "the Materials Project"}, {"formula": "ZrIr2", "space_group": "I4_1/amd", "share_of_atoms": 0.2, "formation_energy_eV_per_atom": -0.863, "structure_is_from": "Alexandria"}], "energy_above_that_mixture_meV_per_atom": 57}, "structure": {"cell": {"a": 4.493, "c": 5.523}, "sites": [["Zr", "2c", "1/3", "2/3", 0.25], ["Rh", "2d", "1/3", "2/3", 0.75], ["Ir", "2a", 0, 0, 0]], "relaxed_in": "r²SCAN", "before_relaxation": {"source": "a calculated one from the Alexandria database", "space_group": "P6_3/mmc", "cell": {"a": 4.527, "c": 5.583}, "sites": [["Zr", "2c", "1/3", "2/3", 0.25], ["Rh", "2d", "1/3", "2/3", 0.75], ["Ir", "2a", 0, 0, 0]]}}, "notes_on_the_results": {"notes": ["No lower state came from starting with parallel or opposed spins."]}, "run_times": {"relaxation_and_ground_state": ["The learned potential PET-MAD, first guess at the structure, which DFT may not use (6 atoms): 12 s on 4 vCPUs (AMD EPYC).", "r²SCAN single point, 9 runs: from 9 s (6 atoms, 448 k-points, light settings) to 47 s (12 atoms, 256 k-points, spin-polarised, light settings) on 4 vCPUs (Intel Xeon), summing to 2.5 min.", "r²SCAN single point, 3 runs (12 atoms, spin-polarised, light settings): from 13 s (224 k-points) to 39 s (256 k-points) on 16 vCPUs (Intel Xeon), summing to 67 s.", "r²SCAN relaxation (6 atoms, 567 k-points, 5 steps): 18 s on 4 vCPUs (Intel Xeon).", "r²SCAN relaxation (6 atoms, 1,089 k-points, 4 steps): 7 s on 16 vCPUs (Intel Xeon).", "r²SCAN single point with band energies (6 atoms, 567 k-points, bands at 201 k-points): 18 s on 4 vCPUs (Intel Xeon).", "r²SCAN single point with density of states (6 atoms, 294 k-points, 2,352-point k-mesh for the density of states): 17 s on 4 vCPUs (Intel Xeon).", "r²SCAN+SOC single point with density of states (6 atoms, 294 k-points, 2,352-point k-mesh for the density of states): 13 s on 16 vCPUs (Intel Xeon).", "Together these used 37 vCPU-minutes."]}}